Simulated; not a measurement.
{"formula": "BaSrAu2", "space_group": "Amm2", "property": "relaxed structure and formation energy", "method": {"name": "r²SCAN", "program": "dft", "known_error": "On alloys and other crystals with few anions or none in our tests, it missed measured formation enthalpies by 0.05 eV per atom and volumes by 1.5% on average. Its competing phases and elements may have used any of our builds. Put on one zero, their energies agreed within 0.13 meV per atom in nine of ten, but about one magnetic run in fifty ended in another state."}, "notes": ["A learned potential took the relaxation's first steps, and DFT finished it. No distortion of lower symmetry was looked for, except any that an order of spins or orbitals brings, so the crystal may be unstable against one.", "The values with spin–orbit coupling rest on a further run, with no atom moved. All the others leave it out.", "The hull is built from a list of measured and predicted phases of these elements, in the same method. Most of those were relaxed by a learned potential and then loosely by DFT, which in a few left the potential's cell as it was.", "In our tests the cohesive energies of 22 transition metals missed by 0.4 eV per atom on average, and a compound carries its elements' errors in proportion.", "The states at the Fermi level are averaged over about 0.1 eV.", "A label such as Au1 counts that element's sites, in the structure's order.", "The formation energy is relative to bcc Ba, fcc Sr (ferromagnetic in r²SCAN, unlike the real metal; the moments lower that metal by about 8 meV per Sr atom) and fcc Au.", "Our list of phases has no other structure of this formula, so none was compared."], "values": {"formation_energy_eV_per_atom": -0.792, "energy_above_hull_meV_per_atom": 13, "cohesive_energy_eV_per_atom": 3.46, "band_gap_eV": 0.0, "states_at_fermi_level_per_eV_per_atom": 0.65, "unenhanced_sommerfeld_coefficient_mJ_per_K2_per_mol_of_atoms": 1.53, "density_g_per_cm3": 8.12, "volume_Å3_per_atom": 31.64, "magnetic_order": "none", "formation_energy_with_spin_orbit_eV_per_atom": -0.786, "band_gap_with_spin_orbit_eV": 0.0, "states_at_fermi_level_with_spin_orbit_per_eV_per_atom": 0.67, "dimensions_of_bonding": 3, "is_polar": true, "nearest_neighbours_Å": {"Au–Au": 3.04, "Sr–Au": 3.33, "Ba–Au": 3.35}, "neighbours": {"Ba": "7 Au (5 at 3.35 and 2 at 3.40 Å) and 6 Sr (2 at 4.06 and 4 at 4.24 Å)", "Sr": "7 Au (6 at 3.33 and 1 at 3.45 Å) and 6 Ba (2 at 4.06 and 4 at 4.24 Å)", "Au1": "2 Au at 3.04 Å, 4 Sr at 3.33 Å and 3 Ba (1 at 3.35 and 2 at 3.40 Å)", "Au2": "2 Au at 3.04 Å, 3 Sr (2 at 3.33 and 1 at 3.45 Å) and 4 Ba at 3.35 Å"}, "lowest_mixture_of_other_formulas": [{"formula": "BaAu", "space_group": "Pnma", "share_of_atoms": 0.5, "formation_energy_eV_per_atom": -0.789, "structure_is_from": "the Materials Project"}, {"formula": "SrAu", "space_group": "P2_1/m", "share_of_atoms": 0.5, "formation_energy_eV_per_atom": -0.822, "structure_is_from": "the Materials Project"}], "energy_above_that_mixture_meV_per_atom": 13}, "structure": {"cell": {"a": 4.838, "b": 4.394, "c": 11.904}, "sites": [["Ba", "2a", 0, 0, 0], ["Sr", "2b", 0.5, 0, 0.2736], ["Au", "2a", 0, 0, 0.7182], ["Au", "2b", 0.5, 0, 0.5635]], "relaxed_in": "r²SCAN", "before_relaxation": {"source": "a calculated one from the Alexandria database", "space_group": "Amm2", "cell": {"a": 4.94, "b": 4.402, "c": 11.977}, "sites": [["Ba", "2a", 0, 0, 0], ["Sr", "2b", 0.5, 0, 0.2739], ["Au", "2a", 0, 0, 0.7187], ["Au", "2b", 0.5, 0, 0.5645]]}}, "notes_on_the_results": {"notes": ["The relaxed crystal is itself among the listed phases, one from Alexandria.", "No lower state came from starting with parallel spins."]}, "run_times": {"relaxation_and_ground_state": ["The learned potential PET-MAD, first guess at the structure, which DFT may not use (4 atoms): 16 s on 4 vCPUs (Intel Xeon).", "r²SCAN single point, 4 runs (4 atoms): from 11 s (270 k-points, light settings) to 16 s (270 k-points, spin-polarised, light settings) on 4 vCPUs (AMD EPYC), summing to 56 s.", "r²SCAN relaxation (4 atoms, 320 k-points, 5 steps): 22 s on 4 vCPUs (AMD EPYC).", "r²SCAN relaxation (4 atoms, 1,600 k-points, 6 steps): 31 s on 16 vCPUs (AMD EPYC).", "r²SCAN single point with band energies (4 atoms, 420 k-points, bands at 268 k-points): 26 s on 4 vCPUs (AMD EPYC).", "r²SCAN single point with density of states (4 atoms, 1,296 k-points): 43 s on 4 vCPUs (AMD EPYC).", "r²SCAN+SOC single point with density of states (4 atoms, 1,296 k-points): 35 s on 16 vCPUs (AMD EPYC).", "Together these used 28 vCPU-minutes."]}}